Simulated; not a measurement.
{"formula": "Ca3GaAs3", "space_group": "Pnma", "property": "refractive index and optical absorption", "method": {"name": "r²SCAN by independent particles, moved to HSE06's gap, without excitons, local fields, phonons or spin–orbit coupling", "program": "dft", "known_error": "In our tests on 54 crystals with direct gaps over 1.2 eV, it missed the refractive index measured below the gap by 3% on average, while Abbe numbers were about a quarter too high, and absorption near the edge was often only half the measured."}, "notes": ["The onsets share the error of HSE06's gap. In our tests on 150 semiconductors to which it gave 1 to 4 eV, HSE06 missed the measured gap by 0.3 eV on average, and was up to about 1 eV too narrow in ionic ones."], "caution": "Some of these results are doubtful; see the notes after them.", "structure": {"cell": {"a": 12.216, "b": 4.192, "c": 13.42}, "sites": [["Ca", "4c", 0.0647, 0.25, 0.1084], ["Ca", "4c", 0.2733, 0.25, 0.2847], ["Ca", "4c", 0.3526, 0.25, 0.9991], ["Ga", "4c", 0.0625, 0.25, 0.7025], ["As", "4c", 0.0421, 0.25, 0.3506], ["As", "4c", 0.1057, 0.25, 0.8864], ["As", "4c", 0.2483, 0.25, 0.6225]], "relaxed_in": "r²SCAN", "starting_structure": "a calculated one from the Materials Project"}, "values": {"refractive_index_at_long_wavelengths": 3.06, "electronic_permittivity": 9.36, "refractive_index_at_589_nm": 3.51, "refractive_index_at_589_nm_by_polarisation": {"along a": 3.49, "along b": 3.44, "along c": 3.61}, "birefringence_at_long_wavelengths": 0.071, "birefringence_at_589_nm": 0.168, "abbe_number": null, "onset_of_direct_absorption_at_1_per_μm_eV": 1.31, "onset_above_band_gap_eV": 0.28, "onset_of_direct_absorption_at_10_per_μm_eV": 2.46, "direct_absorption_at_589_nm_per_μm": 5.0, "efficiency_of_an_ideal_solar_cell_0.5_μm_thick_by_direct_absorption_percent": 24.1}, "ground_state": {"method": "r²SCAN", "program": "dft", "energy_above_hull_meV_per_atom": 0, "magnetic_order": "none"}, "notes_on_the_results": {"notes": ["Every transition is moved up by 0.29 eV, which makes the least direct gap 1.03 eV, as in HSE06. That is also its band gap.", "The transition across r²SCAN's least direct gap, at Γ, is forbidden or nearly so: its Kane energy 2|p|²/m is under 0.01 eV. The first transition at that point whose mean Kane energy is 1 eV or more lies 0.20 eV higher.", "Some polarisation reaches 1 per μm at 1.24 eV, and at 1.59 eV all of them do, a spread of 0.35 eV. By axis, it is first reached at 1.59 eV along a, 1.24 eV along b and 1.35 eV along c.", "Up to 8 eV, the mean ε₂, smoothed, has a peak of 17 at 3.8 eV.", "Light of 589 nm lies above the direct gap, so the index there is the real part of a complex one, which we haven't tested and which can change fast with the wavelength. The mean index rises by 0.5286 from 656 to 486 nm, for an Abbe number of 4.8, which doesn't count, since the crystal absorbs at or near those wavelengths.", "Sunlight (AM1.5G) offers 46.7 mA/cm² above the band gap of 1.03 eV, of which a film 500 nm thick on a mirror, with no reflection at its front, absorbs 35.9. With only the radiative loss of a perfect absorber with that gap, a film's efficiency would be 24.1%.", "Spin–orbit coupling, which is left out, narrows the band gap by 0.06 eV, and may move the onsets by as much.", "The remaining notes are on the crystal's structure and ground state.", "At its size, the gap in r²SCAN is typically 20 to 40% too narrow, by our tests, and can be under half the real one."]}, "run_times": {"this_property": ["HSE06 single point with band energies (28 atoms, 12 k-points, bands at 2 k-points): 50 s on 32 vCPUs (AMD EPYC).", "r²SCAN single point with independent-particle optics, 2 runs (28 atoms, 60 k-points): 44 s (1 k-point for the optics, 102 empty bands) and 23 min (185 empty bands) on 16 vCPUs (AMD EPYC).", "Together these used 6.8 vCPU-hours."]}}